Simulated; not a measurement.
{"formula": "ZnAl2SiO6", "space_group": "C2/c", "property": "relaxed structure and formation energy", "method": {"name": "r²SCAN", "program": "dft", "known_error": "On oxides and halides in our tests, it missed measured formation enthalpies by 0.07 eV per atom and volumes by 1% on average. Its competing phases and elements may have used any of our builds. Put on one zero, their energies agreed within 0.13 meV per atom in nine of ten, but about one magnetic run in fifty ended in another state."}, "notes": ["A learned potential took the relaxation's first steps, and DFT finished it. No distortion of lower symmetry was looked for, except any that an order of spins or orbitals brings, so the crystal may be unstable against one.", "The hull is built from a list of measured and predicted phases of these elements, in the same method. Most of those were relaxed by a learned potential and then loosely by DFT, which in a few left the potential's cell as it was.", "A label such as O1 counts that element's sites, in the structure's order.", "The formation energy is relative to hcp Zn, fcc Al, diamond Si and O₂ molecules.", "Our list of phases has no other structure of this formula, so none was compared.", "The gap in r²SCAN is typically 20 to 30% too narrow, by our tests."], "values": {"formation_energy_eV_per_atom": -2.832, "energy_above_hull_meV_per_atom": 102, "cohesive_energy_eV_per_atom": 5.87, "band_gap_eV": 4.45, "gap_is_direct": false, "least_direct_gap_eV": 4.7, "density_g_per_cm3": 2.78, "volume_Å3_per_atom": 14.53, "magnetic_order": "none", "dimensions_of_bonding": 3, "is_polar": false, "nearest_neighbours_Å": {"Si–O": 1.59, "Al–O": 1.71, "Zn–O": 1.96}, "neighbours": {"Zn": "4 O (2 at 1.96 and 2 at 1.99 Å) [ZnO₄, with angles of 81, 116, 122 and 139°]", "Al": "4 O at 1.71 to 1.81 Å [AlO₄ tetrahedron, angles 92 to 118°]", "Si": "4 O (2 at 1.59 and 2 at 1.65 Å) [SiO₄ tetrahedron, angles 107 to 116°]", "O1": "1 Si at 1.65 Å, 1 Al at 1.81 Å and 1 Zn at 1.96 Å", "O2": "1 Si at 1.59 Å and 1 Al at 1.71 Å (Si–O–Al 157°)", "O3": "2 Al at 1.74 and 1.76 Å (142° apart) and 1 Zn at 1.99 Å"}, "shortest_distances_of_other_pairs_Å": {"Zn–Al": 2.73, "Al–Si": 3.21, "Zn–Si": 3.25, "Al–Al": 3.31, "Zn–Zn": 3.96}, "lowest_mixture_of_other_formulas": [{"formula": "ZnAl2O4", "space_group": "Fd-3m", "share_of_atoms": 0.7, "formation_energy_eV_per_atom": -2.897, "structure_is_from": "the Materials Project"}, {"formula": "SiO2", "space_group": "P3_221", "share_of_atoms": 0.3, "formation_energy_eV_per_atom": -3.021, "structure_is_from": "the Materials Project"}], "energy_above_that_mixture_meV_per_atom": 102}, "structure": {"cell": {"a": 10.868, "b": 11.058, "c": 5.59, "beta": 120.1}, "sites": [["Zn", "4e", 0, 0.1268, 0.25], ["Al", "8f", 0.2206, 0.0802, 0.1614], ["Si", "4e", 0, 0.7224, 0.25], ["O", "8f", 0.0774, 0.189, 0.0237], ["O", "8f", 0.1176, 0.3537, 0.7257], ["O", "8f", 0.1794, 0.0314, 0.4126]], "relaxed_in": "r²SCAN", "before_relaxation": {"source": "a calculated one from the Alexandria database", "space_group": "C2/c", "cell": {"a": 10.96, "b": 11.189, "c": 5.661, "beta": 120}, "sites": [["Zn", "4e", 0, 0.1252, 0.25], ["Al", "8f", 0.221, 0.0801, 0.1583], ["Si", "4e", 0, 0.7229, 0.25], ["O", "8f", 0.0775, 0.1885, 0.0229], ["O", "8f", 0.1177, 0.3531, 0.7266], ["O", "8f", 0.1807, 0.0303, 0.4092]]}}, "notes_on_the_results": {"notes": ["Through its 4 O, Zn shares edges with 2 Al, and corners with 2 Al and 2 Si. Through its 4 O, Al shares an edge with 1 Zn, and corners with 1 Zn, 2 Al (Al–O–Al 142°) and 2 Si. Through its 4 O, Si shares corners with 2 Zn and 4 Al.", "No moments survive from a start with parallel spins.", "The band gap is indirect, from a point near k = (0.47, 0.04, 0.36) to Γ. The least direct gap lies at Γ. Here k is in the reciprocal axes of the conventional cell."]}, "run_times": {"relaxation_and_ground_state": ["The learned potential PET-MAD, first guess at the structure, which DFT may not use (20 atoms): 16 s on 4 vCPUs (AMD EPYC).", "r²SCAN single point (20 atoms, 36 k-points, spin-polarised): 17 s on 4 vCPUs (AMD EPYC).", "r²SCAN single point (20 atoms, 144 k-points): 12 s on 16 vCPUs (AMD EPYC).", "r²SCAN relaxation (20 atoms, 36 k-points, 5 steps): 9 s on 16 vCPUs (AMD EPYC).", "r²SCAN single point with band energies, 2 runs (20 atoms, 36 k-points): 9 s (bands at 79 k-points) and 9 s (bands at 40 k-points) on 16 vCPUs (AMD EPYC).", "r²SCAN single point with band energies (20 atoms, 36 k-points, bands at 17 k-points): 17 s on 4 vCPUs (AMD EPYC).", "Together these used 14 vCPU-minutes."]}}